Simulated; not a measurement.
{"formula": "Y3Mg3PtZn2", "space_group": "P-62m", "property": "surface energy and work function", "of": {"face": "(1 1 -2 0)", "terminations": ["half a plane of Mg, with 2 Mg at 1.06 Å beneath it as cut", "half a plane of Mg, with 2 Y at 0.27 Å beneath it as cut"]}, "method": {"name": "r²SCAN on a slab", "program": "dft", "known_error": "In our r²SCAN tests, work functions were 0.2 eV too low on average and up to 0.7 (37 faces of 16 crystals), and five elements' mean surface energies within 21% of measurement; compounds' are untested."}, "notes": ["The surface stress is rough: in our test on one face of a metal, it went from 0.8 to 1.9 N/m with the mesh and the thickness.", "The cut leaves half of one plane on each side, and a face that ends in a whole plane can have very different values.", "The cut breaks 20.3 Y–Mg (3.36 to 3.39 Å), 7.4 Y–Zn (3.09 Å), 5.5 Mg–Zn (2.89 Å), 1.8 Mg–Mg (3.06 Å), 1.8 Mg–Pt (2.75 Å) and 1.8 Y–Pt (3.00 Å) bonds per nm², for the two new faces together.", "The slab's two sides differ, so its energy and stress are their means, and any pair of numbers is in the order of the terminations.", "The slab is bare and stoichiometric. A learned potential (PET-OMat) chose its cut and starting positions, from which r²SCAN relaxed it, with its middle held. A reconstruction may have been missed, and no other thickness was tried.", "The values leave out spin–orbit coupling."], "values": {"mean_surface_energy_J_per_m2": 1.15, "work_function_eV": [3.42, 2.97], "mean_tensile_surface_stress_averaged_over_directions_N_per_m": 1.0, "outer_atoms_move_out_from_slab_middle_A": [{"Mg": -0.21}, {"Mg": -0.06}]}, "structure": {"cell": {"a": 7.42, "c": 4.216}, "sites": [["Y", "3f", 0.4047, 0, 0], ["Mg", "3g", 0.7616, 0, 0.5], ["Pt", "1a", 0, 0, 0], ["Zn", "2d", "1/3", "2/3", 0.5]], "relaxed_in": "r²SCAN", "starting_structure": "a calculated one from the Open Quantum Materials Database", "slab": {"atoms": 54, "thickness_A": 11.1, "surface_cell": {"a": 4.22, "b": 25.7, "gamma": 90.0}}}, "ground_state": {"method": "r²SCAN", "program": "dft", "energy_above_hull_meV_per_atom": 24, "magnetic_order": "none"}, "notes_on_the_results": {"notes": ["Another cut of this face gives 1.09 J/m², as the mean of its two sides."]}, "run_times": {"this_property": ["The learned potential PET-OMat, first guess at the structure, which DFT may not use (9 atoms): 11 s on 4 vCPUs (AMD EPYC).", "The learned potential PET-OMat, screening and relaxations of candidate slabs, 3 runs (at most 112 atoms): from 27 s (1 face) to 3.4 min (11 faces) on 16 vCPUs, summing to 4.4 min.", "r²SCAN relaxation in a fixed cell, 4 runs (cell with vacuum, 4 steps): from 20 s (27 atoms, 25 k-points) to 3.1 min (54 atoms, 18 k-points) on 16 vCPUs, summing to 4.5 min.", "r²SCAN single point, 5 runs: from 17 s (27 atoms, 64 k-points, cell with vacuum) to 4.1 min (54 atoms, 39 k-points, cell with vacuum) on 16 vCPUs, summing to 6.4 min.", "r²SCAN single point, 3 runs (9 atoms): from 52 s (1,024 k-points) to 2.4 min (1,170 k-points) on 4 vCPUs (Intel Xeon), summing to 5.4 min.", "Together these used 4.5 vCPU-hours.", "These runs were for 4 cuts of its faces together."]}}